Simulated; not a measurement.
{"defect": "interstitial O", "place": "0.1 Å into the monolayer WSe₂ from interface 1, monolayer WSe₂ under amorphous HfO₂", "stack": "amorphous HfO₂ on monolayer WSe₂", "series": ["interstitial O in a stack of amorphous HfO₂ on monolayer WSe₂, by its depth at interface 1, monolayer WSe₂ under amorphous HfO₂"], "model": "The clean cell has 210 atoms and is 13.2 × 11.4 Å in the plane. It repeats 6 Å of monolayer WSe₂ and 14 Å of amorphous HfO₂, with no vacuum. The periodic stack alternates unstrained monolayer WSe₂ with amorphous HfO₂, whose outermost O atoms are 12 Å apart, across van der Waals gaps. Two Se atoms have weak bonds, of 3.2 and 3.3 Å, to exposed Hf. The oxide's faces have 2.7 hydroxyl groups per nm². The oxide was melted and quenched alone, between flat walls, on the learned potential NEP89, and then annealed on the learned potential PET-MAD, while a restraint kept the film from polarising along the normal. This one was chosen from 8 that r²SCAN+rVV10 relaxed, by their energies, gaps, built-in fields and odd coordinations. r²SCAN+rVV10 aged it by keeping whichever of 126 local disturbances lowered it, and relaxed its atoms and its period. It is one model of many possible local structures.", "method": "Plane-wave PAW DFT in our DFT code, with waves that fade out about a cutoff of 510 eV and end at 561, the one k-point (¼, ¼, ¼) and 0.01 eV of Gaussian smearing. The meta-GGA r²SCAN and the screened hybrid HSE06 each relaxed all the atoms, at a fixed lattice. In this stack r²SCAN has rVV10 and HSE06 has D3(BJ), and the others have no dispersion. In the model that corrects for periodic images, the sheet has its bulk crystal's permittivities over one layer's spacing, and a further 0.6 Å of vacuum, with smoothed edges, parts it from the insulator on each side. That width was fitted to the far atoms' potentials in 58 charged states of such stacks with glasses, and in five with h-BN. The learned potential PET-MAD, which knows no charge, relaxed 78 starts near this site and proposed 32 forms. Rough neutral single points, and then the relaxed states' orbitals, suggested which charges could be stable with the Fermi level between about -1.6 and 3.2 eV on HSE06's scale below. No charge past ±4 was tried, nor past ±2 in a cell that differs from the clean one only by an O atom or an added H. r²SCAN relaxed the likeliest forms, and some that were built by rule, with the charge +1, 0, −1 or −2. In each charge that it held, it also relaxed any new form among the lowest two that another learned potential found from those forms and 32 or more distortions. That search had two rounds, whose starts and forms are counted together, repeats included. The second had more and other distortions, and handed up to twice as many forms to r²SCAN. HSE06 relaxed the lowest of them and further starts, with the charge +1, 0, −1 or −2. Each charge's lowest state was then solved again, in every functional, with a free spin and a search for lower electronic states. A charge counts only if it stays at the defect. Its periodic images are removed by this study's own solution of Komsa and Pasquarello's model, with a Gaussian charge and a fitted dipole between layers of calculated permittivity, lined up at the far atoms. As a check, HSE06 relaxed each state again in a cell of twice the area, without that search. A layer's band edges are calculated apart, in the same functional on a k-mesh, and lined up by the potential at its inner atoms. They are the bulk material's, and lack a thin layer's confinement, though a monolayer's are those of the lone sheet. A crystal's have r²SCAN's shift from spin–orbit coupling, which nothing else has, and a glass's lie in the tails of its bands. No energy has vibrations or temperature.", "known_errors": "Against 10 measured levels of dangling bonds at Si and SiC under SiO₂, HSE06 was 0.58 eV off on average (28% of the gap). That failed our check, as it did no better between like cases than predicting no change. On Si its +1/0 levels were on average 0.31 eV too low (28%), and its 0/−1 levels 0.13 eV too high (12%). On SiC those of a C adatom over a second-layer C, which may not be the measured centre, were 2.01 eV too high (62%). Against 46 measured levels of main-group defects in bulk crystals, placed in the middle of such stacks' channels, HSE06 gave a value for 43, and was 0.13 eV off on average (7% of the gap). That missed our marks, but beat predicting no change between like cases. Against 24 measured levels of transition metals placed likewise, HSE06 was 0.18 eV off on average (13% of the gap). That passed our check. Against 9 measured levels in insulators, which are less surely assigned, HSE06 gave a value for 7, and was 0.54 eV off on average (8% of the insulator's calculated gap), mostly too low. That missed our marks, but beat predicting no change between like cases. Against 36 measured valence offsets at insulators, HSE06 was 0.73 eV off on average (36% of their size), mostly too low. That missed our marks, but beat predicting no change between like cases. HSE06's isotropic hyperfine couplings were a median of 22% from 9 measured ones. That missed our marks, but beat predicting no change between like cases. A 4×4 k-mesh moved r²SCAN's formation energies of seven defects by up to 0.03 eV (about 1%) in a stack on Si that is 12 Å wide, and a Si vacancy's by 0.18 eV (about 5%) in one of 11 Å. The search for forms had one round unless the method says two, and it can miss a lower one, above all in a glass. After one round, a harder search put some charge over 0.1 eV lower in r²SCAN in 18 of 70 random defects, by 0.55 eV on average (19% of those formation energies) and up to 1.3. After two, a third round did so in 8 of 50 others, by 0.47 eV on average (23% of those formation energies) and up to 1.0. A state with fewer than two unpaired electrons had our DFT code's light search for lower electronic states, and its standard one lowered none of 180 such states. In 139 defects, VASP's r²SCAN levels on the same structures differed by 0.02 eV on average (0.8% of the first layer's HSE06 gap).", "notes": ["In HSE06 these atoms have left their sites in the clean stack, by up to 1.7 Å: in charge 0 and −1, Hf64. The energies and levels of such a charge include that rearrangement.", "In HSE06's charge 0 the stack has rebonded well beyond the defect, and an atom over 5 Å away has moved by over 1 Å. Its energy and levels include that rearrangement.", "In HSE06's charge −2 the added atom has displaced one of the stack's own, which leaves O185 as the interstitial. ", "In HSE06's charge 0, −1 and −2 the atoms that have moved or rebonded reach nearly or right across the cell, so that form may need its own periodic images. A cell of twice the area gave no check of it.", "In charge −2 it lies 4.0 Å into the amorphous HfO₂ from interface 1, monolayer WSe₂ under amorphous HfO₂.", "At a level outside the gap of monolayer WSe₂, one of the two charges would in time give its carrier to those bands. It stays at the defect here, since this thin cell's gap is wider or its own atoms hold it."], "conventions": "Edges, levels and orbitals count from each functional's own valence edge of monolayer WSe₂, where that layer comes nearest to the defect. A formation energy has the Fermi level there, and exchanges atoms with O₂ molecules. Atoms keep their numbers in the clean stack. The near atoms' places count from the defect's centre, with z across the layers. Each is at its periodic image nearest that, so a bond may cross the cell's edge. An IAO charge is an atom's charge in our DFT code's intrinsic atomic orbitals. A distortion leaves out any shift of the whole sheet against the film.", "band_edges_eV": {"HSE06": {"monolayer WSe₂": {"valence": 0.0, "conduction": 1.75}, "amorphous HfO₂": {"valence": -2.36, "conduction": 3.19}}, "HISS": {"monolayer WSe₂": {"valence": 0.0, "conduction": 1.82}, "amorphous HfO₂": {"valence": -2.9, "conduction": 3.45}}, "TASK": {"monolayer WSe₂": {"valence": 0.0, "conduction": 1.49}, "amorphous HfO₂": {"valence": -1.87, "conduction": 3.45}}, "r²SCAN": {"monolayer WSe₂": {"valence": 0.0, "conduction": 1.41}, "amorphous HfO₂": {"valence": -1.81, "conduction": 2.61}}}, "lowest held charges as the Fermi level rises through the gap of monolayer WSe₂": {"HSE06": ["−2"], "HISS": ["−2"], "TASK": ["−2"], "r²SCAN": ["−2"]}, "charge_transition_levels": [{"charges": "0/−1", "eV": {"TASK": 0.78}, "against monolayer WSe₂": {"in the gap": ["HSE06", "HISS", "TASK", "r²SCAN"]}, "in_HSE06": {"both_charges_can_be_the_lowest": false, "mass_weighted_distortion_angstrom_root_u": 4.1, "note": "The two charges differ in their bonds, so the distortion and any relaxation energy include that rebonding, which may have a barrier.", "from the edges of monolayer WSe₂, eV": {"under_conduction": 1.02}, "from the edges of amorphous HfO₂, eV": {"over_valence": 3.09, "under_conduction": 2.46}, "at the fixed atoms of charge 0": {"vertical_level_eV": 1.55, "relaxation_energy_eV": 0.82}}}, {"charges": "0/−2", "eV": {"TASK": -0.18}, "against monolayer WSe₂": {"under the valence edge": ["HSE06", "HISS", "TASK", "r²SCAN"]}, "in_HSE06": {"both_charges_can_be_the_lowest": true, "mass_weighted_distortion_angstrom_root_u": 29.2, "note": "The two charges differ in their bonds, so the distortion and any relaxation energy include that rebonding, which may have a barrier.", "from the edges of monolayer WSe₂, eV": {"under_conduction": 2.01}, "from the edges of amorphous HfO₂, eV": {"under_conduction": 3.45}}}, {"charges": "−1/−2", "eV": {"HSE06": -1.25, "HISS": -1.39, "TASK": -1.14, "r²SCAN": -1.73}, "against monolayer WSe₂": {"under the valence edge": ["HSE06", "HISS", "TASK", "r²SCAN"]}, "in_HSE06": {"both_charges_can_be_the_lowest": false, "mass_weighted_distortion_angstrom_root_u": 28.4, "note": "The two charges differ in their bonds, so the distortion and any relaxation energy include that rebonding, which may have a barrier.", "from the edges of monolayer WSe₂, eV": {"over_valence": -1.25, "under_conduction": 3.0}, "from the edges of amorphous HfO₂, eV": {"over_valence": 1.11, "under_conduction": 4.44}, "at the fixed atoms of charge −1": {"vertical_level_eV": 1.05, "relaxation_energy_eV": 2.3}}}], "U = E(q+1) + E(q−1) − 2E(q), in eV, by q": {"−1": {"TASK": -1.92}}, "charge_states": [{"charge": "0", "in_HSE06": {"net_spin_moment_mu_B": 0, "atoms": [{"atom": "O211", "bonds_angstrom": {"Se39": 1.701, "Hf64": 2.026}, "bond_angles_degrees": [156.8], "iao_charge": -0.79}, {"atom": "Hf63", "bonds_angstrom": {"O150": 2.0, "O101": 2.003, "O143": 2.057, "O194": 2.097, "O165": 2.175, "O188": 2.231}, "iao_charge": 1.57, "iao_charge_in_the_clean_stack": 1.57}, {"atom": "O136", "bonds_angstrom": {"Hf94": 1.939, "Hf58": 2.161, "Hf73": 2.483, "Hf82": 2.739}, "bond_angles_degrees": [85.3, 92.5, 100.7, 107.7, 121.8, 141.0], "iao_charge": -0.76}, {"atom": "Hf64", "bonds_angstrom": {"O162": 2.007, "O211": 2.026, "O193": 2.046, "O188": 2.146, "O185": 2.163, "O159": 2.215}, "iao_charge": 1.62, "iao_charge_in_the_clean_stack": 1.61}, {"atom": "O101", "bonds_angstrom": {"Hf63": 2.003, "Hf58": 2.055, "Hf52": 2.211}, "bond_angles_degrees": [105.5, 110.0, 138.8], "iao_charge": -0.76, "iao_charge_in_the_clean_stack": -0.81}, {"atom": "O109", "bonds_angstrom": {"Hf96": 2.105, "Hf71": 2.122, "Hf74": 2.136}, "bond_angles_degrees": [95.5, 100.6, 151.2], "iao_charge": -0.81, "iao_charge_in_the_clean_stack": -0.83}, {"atom": "O141", "bonds_angstrom": {"Hf88": 2.062, "Hf52": 2.064}, "bond_angles_degrees": [97.7, 108.4, 140.8], "iao_charge": -0.78, "iao_charge_in_the_clean_stack": -0.78}, {"atom": "Hf80", "bonds_angstrom": {"O156": 1.969, "O167": 2.001, "O175": 2.08, "O143": 2.164, "O163": 2.23, "O134": 2.231}, "iao_charge": 1.55, "iao_charge_in_the_clean_stack": 1.56}], "new_bonds_angstrom": {"Se39–O211": 1.7, "Hf64–O185": 2.16, "Hf64–O211": 2.03, "Hf73–O136": 2.48, "Hf82–O136": 2.74}, "broken_bonds_angstrom": {"Hf63–O136": 3.77, "Hf64–O101": 4.44, "Hf64–O109": 3.85, "Hf64–O141": 3.48, "Hf80–O194": 2.89}, "largest_move_of_a_host_atom_angstrom": {"within 5 Å": 1.74, "beyond": 1.25}, "localised_orbitals": [{"eV": 1.4, "spin": "both", "filling": 0.0, "share_on_the_near_atoms": 0.54, "largest_shares": {"Se39": 0.14, "W45": 0.11, "O211": 0.09, "W17": 0.06}}], "included_correction_for_periodic_images_eV": -0.14, "near_atoms_angstrom": {"O211": [0.0, 0.0, 0.0], "Se39": [0.29, -0.1, -1.67], "Hf64": [0.08, -0.58, 1.94], "O185": [-0.43, 1.5, 2.29], "O159": [-1.25, 1.32], "H203": [2.31, -1.81, 0.57], "O188": [-0.23, -2.69, 1.7], "O162": [-1.8, -0.63, 2.64], "Se27": [-2.98, -0.12, -1.43], "Se7": [-1.29, 2.78, -1.43], "H204": [0.63, -3.11, 1.58], "Se24": [-1.31, -2.98, -1.48], "W38": [-1.4, -1.1, -3.14], "O193": [1.47, -0.06, 3.34], "W17": [0.35, 1.9, -3.12], "Se18": [2.01, 2.78, -1.44], "W45": [2.07, -1.09, -3.1], "Hf94": [-0.53, 3.73, 1.77], "Hf73": [1.2, 2.04, 3.59], "O165": [-3.05, -2.97, 1.21], "Hf74": [3.36, -1.12, 3.01], "Hf63": [-1.67, -4.28, 2.27], "O194": [-2.36, -2.93, 3.72], "O136": [3.86, 3.7], "O141": [-0.17, -1.42, 5.31], "O109": [2.38, -2.28, 4.52], "O150": [-0.89, 5.58, 1.3], "O101": [-0.47, -4.54, 3.85], "Hf71": [1.85, -0.61, 5.72], "Hf88": [-1.26, 0.06, 6.25], "Hf52": [-1.25, -3.18, 5.41], "Hf96": [3.33, -4.14, 4.25], "O143": [-3.37, -5.35, 2.73], "O175": [-4.84, -3.02, 4.21], "Hf82": [-2.06, 3.41, 5.9], "Hf58": [0.65, 5.4, 4.71], "O163": [-3.25, 4.47, 4.72], "O156": [-2.79, -4.44, 5.96], "Hf80": [-4.2, -4.94, 4.69], "O134": [-5.7, 5.05, 3.87], "O167": [-5.69, -5.06, 6.02]}}, "higher_forms_without_the_electronic_search": {"r²SCAN": [{"eV_higher": 0.75, "net_spin_moment_mu_B": 0, "new_bonds_angstrom": {"Se39–O211": 1.68}}, {"eV_higher": 1.18, "net_spin_moment_mu_B": 0, "new_bonds_angstrom": {"Hf73–O211": 2.2, "Hf94–O211": 2.36, "O185–O211": 1.51}}, {"eV_higher": 1.32, "net_spin_moment_mu_B": 0, "new_bonds_angstrom": {"Hf64–O211": 2.15, "O162–O211": 1.5}}, {"eV_higher": 1.36, "net_spin_moment_mu_B": 0, "new_bonds_angstrom": {"Hf94–O211": 2.25, "O185–O211": 1.49}}, {"eV_higher": 1.67, "net_spin_moment_mu_B": 0, "new_bonds_angstrom": {"Hf73–O211": 2.08, "Hf94–O211": 2.3, "O185–O211": 1.47}, "broken_bonds_angstrom": {"Hf58–O101": 3.02, "Hf64–O109": 3.09, "Hf65–O178": 2.98, "Hf70–O145": 3.2, "Hf94–O185": 3.39}}]}}, {"charge": "−1", "formation_energy_eV": {"HSE06": 0.24, "HISS": 0.57, "r²SCAN": -0.18}, "in_HSE06": {"net_spin_moment_mu_B": 1, "atoms": [{"atom": "O211", "bonds_angstrom": {"Hf64": 1.932, "Se39": 1.953}, "bond_angles_degrees": [136.1], "iao_charge": -0.77}, {"atom": "W45", "bonds_angstrom": {"Se47": 2.506, "Se37": 2.509, "Se40": 2.514, "Se36": 2.525, "Se46": 2.527, "Se39": 2.55}, "iao_charge_in_the_clean_stack": 0.31}, {"atom": "Hf63", "bonds_angstrom": {"O150": 1.996, "O101": 2.007, "O143": 2.067, "O194": 2.105, "O165": 2.164, "O188": 2.207}, "iao_charge": 1.58, "iao_charge_in_the_clean_stack": 1.57}, {"atom": "O136", "bonds_angstrom": {"Hf94": 1.944, "Hf58": 2.134, "Hf73": 2.547, "Hf82": 2.718}, "bond_angles_degrees": [83.6, 93.4, 99.6, 106.7, 122.6, 140.8], "iao_charge": -0.76}, {"atom": "Hf64", "bonds_angstrom": {"O211": 1.932, "O162": 2.017, "O193": 2.107, "O188": 2.151, "O185": 2.205, "O159": 2.233}, "iao_charge": 1.57, "iao_charge_in_the_clean_stack": 1.61}, {"atom": "O101", "bonds_angstrom": {"Hf63": 2.007, "Hf58": 2.052, "Hf52": 2.201}, "bond_angles_degrees": [106.0, 110.2, 137.8], "iao_charge": -0.76, "iao_charge_in_the_clean_stack": -0.81}, {"atom": "O109", "bonds_angstrom": {"Hf96": 2.102, "Hf71": 2.119, "Hf74": 2.147}, "bond_angles_degrees": [95.1, 100.7, 151.6], "iao_charge": -0.81, "iao_charge_in_the_clean_stack": -0.83}, {"atom": "O141", "bonds_angstrom": {"Hf52": 2.064, "Hf88": 2.066, "Hf71": 2.221}, "bond_angles_degrees": [97.7, 108.6, 140.8], "iao_charge": -0.78, "iao_charge_in_the_clean_stack": -0.78}], "new_bonds_angstrom": {"Se39–O211": 1.95, "Hf64–O185": 2.21, "Hf64–O211": 1.93, "Hf73–O136": 2.55, "Hf82–O136": 2.72}, "broken_bonds_angstrom": {"Hf63–O136": 3.72, "Hf64–O101": 4.4, "Hf64–O109": 3.84, "Hf64–O141": 3.43}, "largest_move_of_a_host_atom_angstrom": {"within 5 Å": 1.7, "beyond": 1.2}, "hirshfeld_spins": {"O211": 0.28, "Se39": 0.23}, "hyperfine_couplings_MHz": [{"atom": "Se39", "isotope": "Se-77", "isotropic": 2075.1, "principal_values": [1964.3, 2023.2, 2237.9]}, {"atom": "O211", "isotope": "O-17", "isotropic": -135.7, "principal_values": [-233.3, -87.9, -86.1]}, {"atom": "W45", "isotope": "W-183", "isotropic": 91.1, "principal_values": [72.6, 88.3, 112.3]}, {"atom": "Hf64", "isotope": "Hf-177", "isotropic": 21.7, "principal_values": [19.1, 19.6, 26.4]}], "localised_orbitals": [{"eV": -0.24, "spin": "up", "filling": 1.0, "share_on_the_near_atoms": 0.46, "largest_shares": {"Se39": 0.19, "W45": 0.17, "O211": 0.15, "W17": 0.03}}, {"eV": 1.03, "spin": "down", "filling": 0.0, "share_on_the_near_atoms": 0.53, "largest_shares": {"O211": 0.2, "Se39": 0.18, "W45": 0.15, "W17": 0.04}}], "included_correction_for_periodic_images_eV": -0.05, "near_atoms_angstrom": {"O211": [-0.35, 0.07, 0.2], "Se39": [0.48, -0.14, -1.55], "Hf64": [-0.01, -0.58, 1.99], "O159": [2.02, -1.2, 1.32], "H203": [2.23, -1.73], "O185": [-0.51, 1.52, 2.43], "Se27": [-2.81, -0.16, -1.46], "O188": [-2.7, 1.74], "Se7": [-1.13, 2.75, -1.45], "O162": [-1.88, -0.64, 2.76], "W38": [-1.18, -1.08, -3.16], "Se24": [-1.15, -2.99, -1.51], "H204": [0.6, -3.11, 1.63], "W17": [0.5, 1.8, -3.13], "O193": [1.46, -0.03, 3.39], "Se18": [2.16, 2.74, -1.48], "Se36": [2.15, -3.0, -1.55], "W45": [2.19, -1.09, -3.2], "Se46": [3.81, -0.14, -1.5], "Hf94": [-0.58, 3.72, 1.79], "Hf73": [1.16, 2.04, 3.61], "O165": [-3.05, -2.95, 1.23], "Hf74": [3.31, -1.11, 3.0], "Se40": [0.5, -0.11, -4.79], "Hf63": [-1.7, -4.29, 2.27], "O194": [-2.44, -2.98, 3.74], "O136": [-0.56, 3.91, 3.73], "O141": [-0.23, -1.41, 5.31], "O109": [2.33, -2.27, 4.52], "O150": [-0.92, 5.57, 1.31], "O101": [-0.51, -4.53, 3.86], "Hf71": [1.8, -0.6, 5.71], "Se37": [2.15, -2.99, -4.83], "Se47": [3.83, -0.12, -4.82], "Hf88": [-1.31, 0.07, 6.26], "Hf52": [-1.29, -3.18, 5.41], "Hf96": [3.28, -4.13, 4.26], "O143": [-3.41, -5.35, 2.74], "Hf82": [3.42, 5.91], "Hf58": [0.6, 5.4, 4.72]}}}, {"charge": "−2", "formation_energy_eV": {"HSE06": -1.01, "HISS": -0.82, "r²SCAN": -1.9}, "in_HSE06": {"net_spin_moment_mu_B": 0, "atoms": [{"atom": "O211", "bonds_angstrom": {"Hf73": 2.098, "Hf68": 2.113, "Hf64": 2.242}, "bond_angles_degrees": [102.2, 102.7, 125.5], "iao_charge": -0.83}, {"atom": "Hf51", "bonds_angstrom": {"O195": 1.939, "O174": 2.066, "O106": 2.073, "O189": 2.087, "O140": 2.209, "O139": 2.371, "O126": 2.666}, "iao_charge": 1.56, "iao_charge_in_the_clean_stack": 1.57}, {"atom": "O122", "bonds_angstrom": {"Hf68": 1.949, "Hf86": 2.006}, "bond_angles_degrees": [103.6], "iao_charge": -0.76, "iao_charge_in_the_clean_stack": -0.77}, {"atom": "Hf54", "bonds_angstrom": {"O114": 1.996, "O177": 2.076, "O127": 2.082, "O191": 2.091, "O164": 2.129, "O102": 2.237}, "iao_charge": 1.52, "iao_charge_in_the_clean_stack": 1.52}, {"atom": "O148", "bonds_angstrom": {"Hf75": 2.054, "Hf66": 2.081, "Hf92": 2.088}, "bond_angles_degrees": [100.3, 113.2, 146.5], "iao_charge": -0.77, "iao_charge_in_the_clean_stack": -0.78}, {"atom": "Hf58", "bonds_angstrom": {"O136": 2.014, "O145": 2.073, "O176": 2.082, "O157": 2.092, "O152": 2.123, "O185": 2.329, "O151": 2.38}, "iao_charge": 1.47, "iao_charge_in_the_clean_stack": 1.53}, {"atom": "O101", "bonds_angstrom": {"Hf64": 2.023, "Hf52": 2.134, "Hf63": 2.155}, "bond_angles_degrees": [102.3, 104.1, 114.1], "iao_charge": -0.77, "iao_charge_in_the_clean_stack": -0.81}, {"atom": "Hf64", "bonds_angstrom": {"O101": 2.023, "O162": 2.048, "O193": 2.111, "O188": 2.153, "O159": 2.238, "O211": 2.242, "O141": 2.261}, "iao_charge": 1.56, "iao_charge_in_the_clean_stack": 1.61}], "new_bonds_angstrom": {"Hf58–O185": 2.33, "Hf64–O211": 2.24, "Hf68–O211": 2.11, "Hf82–O185": 2.31, "Hf88–O162": 2.73, "Hf98–O152": 2.58}, "broken_bonds_angstrom": {"Hf51–O122": 3.18, "Hf54–O148": 3.14, "Hf58–O101": 3.44, "Hf64–O109": 3.35, "Hf65–O178": 3.16, "Hf68–O185": 3.19, "Hf70–O145": 3.3}, "largest_move_of_a_host_atom_angstrom": {"within 5 Å": 2.19, "beyond": 0.68}, "included_correction_for_periodic_images_eV": 0.1, "near_atoms_angstrom": {"Se39": [0.36, -0.12, -1.49], "H204": [-1.51, -1.78, 0.7], "O211": [-0.45, 0.98, 2.58], "O188": [-1.09, -2.18, 1.47], "O159": [1.74, -1.55, 1.79], "H203": [1.76, -2.25, 1.13], "Se27": [-2.93, -0.14, -1.46], "Hf64": [-0.05, -1.18, 3.07], "Se7": [-1.27, 2.75, -1.47], "W38": [-1.3, -1.07, -3.15], "Se24": [-1.29, -3.0, -1.53], "W17": [0.37, 1.8, -3.13], "Se18": [2.01, 2.75, -1.47], "O122": [-3.37, -0.07, 1.7], "W45": [2.02, -1.06, -3.13], "Hf68": [-2.53, 1.14, 2.96], "O193": [1.65, -0.11, 3.72], "O162": [-1.96, -0.78, 3.7], "Hf73": [1.06, 1.97, 3.63], "O101": [-0.23, -3.14, 3.51], "Hf86": [-3.67, -1.74, 2.77], "Hf63": [-1.61, -4.21, 2.24], "O185": [-0.58, 3.38, 4.14], "O141": [-0.09, -1.35, 5.32], "O174": [5.2, -0.79, 2.61], "O126": [-4.43, 2.15, 3.44], "O140": [-4.47, -0.2, 4.19], "O106": [-5.62, -1.56, 2.25], "Hf52": [-1.23, -3.17, 5.39], "O157": [1.89, 3.5, 4.99], "O136": [-5.68, 3.45], "O195": [-6.53, 1.44, 1.48], "O176": [-5.57, 3.44], "Hf51": [-6.26, 2.99], "Hf58": [5.21, 4.74], "O145": [0.14, -4.58, 5.86], "O152": [-0.13, 4.37, 6.49], "O189": [6.41, 1.37, 4.69], "O139": [6.49, -1.21, 4.8], "O114": [0.71, 2.17, -7.89], "O151": [2.56, -5.34, 5.97], "O127": [1.09, 2.07, 8.86], "Hf66": [3.76, 0.66, 8.5], "Hf75": [4.04, 4.56, 7.86], "O164": [3.39, 3.81, -8.57], "O148": [4.11, 2.7, 8.73], "Hf54": [1.66, 2.96, -9.46], "O177": [3.02, 1.39, -9.52], "O102": [-0.52, 3.32, -9.81], "O191": [1.51, 5.04, -9.51], "Hf92": [4.86, 2.73, -9.45]}}, "higher_forms_without_the_electronic_search": {"r²SCAN": [{"eV_higher": 0.11, "net_spin_moment_mu_B": 0, "new_bonds_angstrom": {"Hf58–O185": 2.3, "Hf64–O211": 2.27, "Hf68–O211": 2.17, "Hf73–O211": 2.09, "Hf75–O151": 2.66, "Hf82–O185": 2.25, "Hf98–O152": 2.56}, "broken_bonds_angstrom": {"Hf54–O148": 3.14, "Hf58–O101": 3.44, "Hf64–O109": 3.34, "Hf65–O178": 3.11, "Hf68–O185": 3.26, "Hf70–O145": 3.38}}, {"eV_higher": 0.15, "net_spin_moment_mu_B": 0, "new_bonds_angstrom": {"Hf58–O132": 2.76, "Hf58–O185": 2.23, "Hf68–O211": 2.15, "Hf73–O211": 2.06, "Hf75–O151": 2.54, "Hf82–O185": 2.19, "Hf98–O152": 2.47}, "broken_bonds_angstrom": {"Hf54–O148": 3.09, "Hf58–O101": 3.22, "Hf64–O109": 3.01, "Hf65–O178": 3.07, "Hf68–O185": 3.22, "Hf70–O145": 3.43}}, {"eV_higher": 1.12, "net_spin_moment_mu_B": 0, "new_bonds_angstrom": {"Hf73–O211": 1.91, "Hf74–O211": 2.07}, "broken_bonds_angstrom": {"Hf73–O157": 3.47, "Hf73–O173": 3.19}}, {"eV_higher": 1.64, "net_spin_moment_mu_B": 0, "new_bonds_angstrom": {"Hf64–O185": 2.28, "Hf64–O211": 1.81, "Hf73–O136": 2.73, "Hf82–O136": 2.62}, "broken_bonds_angstrom": {"Hf63–O136": 3.63, "Hf64–O101": 4.26, "Hf64–O109": 3.85, "Hf64–O141": 3.34}}]}}], "to_add_to_HSE06's_formation_energies_eV": {"with O from amorphous HfO₂ that is in equilibrium with the element Hf": 5.25}, "charges_tried_and_not_held": {"HSE06": {"+1": "a hole lay in the stack's own filled states, wholly or in part"}, "r²SCAN": {"+1": "a hole lay in the stack's own filled states, wholly or in part"}}, "agreement_of_the_functionals": {"formation_energies_of_one_sign": "2 of 3"}, "run_times": ["r²SCAN relaxation in our DFT code, 22 runs (210 to 211 atoms): 117 to 1,445 s each on 16 vCPUs (AMD EPYC, Intel Xeon, Intel Xeon 6975P-C, Intel Xeon Platinum 8175M).", "search of the defect's forms with the learned potential PET-MAD, 2 runs (211 atoms): 421 to 527 s each on 16 vCPUs (AMD EPYC, Intel Xeon).", "r²SCAN single point with a search for lower states in our DFT code, 5 runs (210 to 211 atoms): 329 to 645 s each on 32 vCPUs (AMD EPYC, Intel Xeon).", "r²SCAN rough single points on the proposed forms in our DFT code, 8 runs (211 atoms): 174 to 579 s each on 16 vCPUs (AMD EPYC, Intel Xeon).", "relaxations with a learned potential, and not DFT, 4 runs (211 atoms): 6 to 17 s each on one shared H100.", "HSE06 relaxation in our DFT code, 2 runs (210 to 420 atoms): 37 to 58 s each on one H200.", "HSE06 single point with a search for lower states in our DFT code (210 atoms): 66 s on one H200.", "HSE06 relaxation in our DFT code, 6 runs (211 atoms): 586 to 2,041 s each on 32 vCPUs (AMD EPYC, Intel Xeon).", "HSE06 single point with a search for lower states in our DFT code, 6 runs (211 atoms): 69 to 82 s each on one H100.", "HISS single point with a search for lower states in our DFT code, 3 runs (211 atoms): 91 to 109 s each on one H100.", "HISS single point with a search for lower states in our DFT code (210 atoms): 122 s on one H200.", "TASK single point with a search for lower states in our DFT code, 3 runs (211 atoms): 26 to 38 s each on one H100.", "TASK single point with a search for lower states in our DFT code (210 atoms): 364 s on 32 vCPUs (AMD EPYC).", "r²SCAN relaxation in our DFT code (210 atoms): 23 s on one H100.", "HSE06 relaxation in our DFT code, 3 runs (421 atoms): 81 to 281 s each on one H100."]}